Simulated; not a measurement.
{"formula": "Na7Al3O8", "space_group": "P-1", "property": "Seebeck coefficient against doping and temperature", "of": {"carriers": "electrons"}, "method": {"name": "Boltzmann equation at a constant relaxation time, on r²SCAN's bands with spin–orbit coupling", "program": "The DFT code and BoltzTraP2 26.3.1", "known_error": "In our only tests with gaps over 1 eV in r²SCAN, on three oxides and TiCoSb, whose gaps reach 2.2 eV, it fell short of all 14 measured coefficients, typically by a third. Our checks add no k-points between the lines that a note describes, so a value can occasionally be off by several times what they show, above all where many bands cross near an edge, as in a supercell."}, "notes": ["Each mass is that of one parabolic band with as many electrons and the same conductivity or Seebeck coefficient.", "The values without an axis are for grains of all orientations side by side. In so low a symmetry the axes are the conductivity's principal ones, which are found anew at each doping and temperature.", "While one sign of carrier conducts, the coefficient depends on how the relaxation time changes with energy, and not on its length. The second set of values has scattering in proportion to the density of states, which in doped crystals missed measurements by more, nearly always falling short, and sometimes had the wrong sign.", "The highest power factor is sought among the dopings of 10¹⁷ to 10²¹ per cm³ that give the coefficient the carriers' own sign, and leave the Fermi level within 0.5 eV of the gap.", "Doping only moves the Fermi level in the static crystal's bands, which is crude at 10²¹ per cm³. Phonon drag and polarons are left out, and whether the crystal can be so doped or so heated isn't calculated.", "The remaining notes are on the crystal's structure and ground state.", "The gap in r²SCAN is typically 20 to 30% too narrow, by our tests."], "caution": "Some of these results are doubtful; see the notes after them.", "values": {"net_doping_per_cm3": [1e+18, 1e+19, 1e+20, 1e+21], "seebeck_coefficient_microvolt_per_K": {"300 K": [-387, -198, -61, null], "600 K": [-477, -282, -113, null], "900 K": [-531, -334, -153, null]}, "seebeck_coefficient_with_scattering_by_density_of_states_microvolt_per_K": {"300 K": [-343, -158, -39, null], "600 K": [-430, -237, -78, null], "900 K": [-482, -286, -111, null]}, "seebeck_coefficient_by_axis_microvolt_per_K": {"best conducting": {"300 K": [-387, -198, -61, null], "600 K": [-478, -283, -113, null], "900 K": [-531, -334, -153, null]}, "second": {"300 K": [-387, -198, -61, null], "600 K": [-477, -282, -112, null], "900 K": [-530, -334, -152, null]}, "third": {"300 K": [-387, -198, -61, null], "600 K": [-477, -282, -112, null], "900 K": [-531, -334, -153, null]}}, "conductivity_over_relaxation_time_1e18_per_ohm_m_s": {"300 K": [0.063, 0.63, 6.0, null], "600 K": [0.062, 0.61, 5.9, null], "900 K": [0.06, 0.6, 5.8, null]}, "conductivity_over_relaxation_time_by_axis_1e18_per_ohm_m_s": {"best conducting": {"300 K": [0.065, 0.65, 6.2, null], "600 K": [0.063, 0.63, 6.1, null], "900 K": [0.062, 0.61, 6.0, null]}, "second": {"300 K": [0.064, 0.64, 6.1, null], "600 K": [0.062, 0.62, 6.0, null], "900 K": [0.061, 0.6, 5.8, null]}, "third": {"300 K": [0.061, 0.61, 5.8, null], "600 K": [0.059, 0.59, 5.7, null], "900 K": [0.058, 0.57, 5.6, null]}}, "fermi_level_above_the_conduction_band_bottom_eV": {"300 K": [-0.05, 0.02, 0.17, null], "600 K": [-0.16, -0.03, 0.16, null], "900 K": [-0.28, -0.1, 0.14, null]}, "conductivity_mass_in_electron_masses": {"300 K": [0.45, 0.45, 0.47, null], "600 K": [0.46, 0.46, 0.48, null], "900 K": [0.47, 0.47, 0.49, null]}, "seebeck_mass_in_electron_masses": {"300 K": [0.44, 0.44, 0.45, null], "600 K": [0.44, 0.44, 0.45, null], "900 K": [0.44, 0.45, 0.45, null]}, "highest_power_factor_over_relaxation_time_1e10_W_per_m_K2_s": {"300 K": 2.7, "600 K": 7.6, "900 K": 14}, "doping_at_that_power_factor_per_cm3": {"300 K": 3e+19, "600 K": 7e+19, "900 K": 1e+20}, "seebeck_coefficient_at_that_power_factor_microvolt_per_K": {"300 K": -132, "600 K": -134, "900 K": -137}, "gap_of_these_bands_eV": 3.54}, "structure": {"cell": {"a": 5.837, "b": 7.928, "c": 11.265, "alpha": 69.42, "beta": 89.61, "gamma": 70.98}, "sites": [["Na", "2i", 0.0268, 0.209, 0.2285], ["Na", "2i", 0.0507, 0.1925, 0.7387], ["Na", "2i", 0.1264, 0.5879, 0.0564], ["Na", "2i", 0.16, 0.5978, 0.5498], ["Na", "2i", 0.2243, 0.0187, 0.0507], ["Na", "2i", 0.2436, 0.9898, 0.5561], ["Na", "2i", 0.3504, 0.4002, 0.8318], ["Al", "2i", 0.3337, 0.404, 0.3418], ["Al", "2i", 0.4324, 0.8004, 0.3633], ["Al", "2i", 0.4576, 0.8247, 0.8551], ["O", "2i", 0.0345, 0.4901, 0.2694], ["O", "2i", 0.14, 0.9072, 0.3947], ["O", "2i", 0.1774, 0.8671, 0.9179], ["O", "2i", 0.279, 0.3011, 0.0353], ["O", "2i", 0.3433, 0.2652, 0.5063], ["O", "2i", 0.4321, 0.5939, 0.3374], ["O", "2i", 0.4496, 0.7181, 0.7389], ["O", "2i", 0.477, 0.0596, 0.7749]], "relaxed_in": "r²SCAN", "starting_structure": "a measured one from the Crystallography Open Database"}, "ground_state": {"method": "r²SCAN", "program": "dft", "energy_above_hull_meV_per_atom": 0, "magnetic_order": "none"}, "notes_on_the_results": {"notes": ["The bands have a gap of 3.54 eV, against a gap of 3.54 eV without spin–orbit coupling.", "Within 0.3 eV of their bottom, the conduction bands have minima at Γ (one valley).", "The sums count the calculated bands' states within 1.2 eV of the band edges, with BoltzTraP2's limit on the Fermi function's argument (fd._FD_XMAX) set to 60. For the second set, our script finds the mean squared velocity at each energy in bins of 0.005 meV, on up to eight randomly shifted k-meshes.", "BoltzTraP2 interpolated the bands from 1,090 k-points that symmetry leaves distinct, and misses further points near the edges by about 1 meV. The crystal's lattice planes lie up to 10.5 Å apart, so each k-point near a band edge was put on a line of 16 across the zone, at right angles to those planes. As a check, the sums were repeated with lines of half as many, and with a Fourier series that is smoother from one line to the next, each time with other random shifts. That changes the given tables of Seebeck coefficients and conductivities by 1% or less, with a coefficient's size taken as at least 86 μV/K and at most 500.", "A null Seebeck coefficient at one doping is where the Fermi level would lie over 0.5 eV beyond the gap, which wasn't calculated."]}, "run_times": {"this_property": ["r²SCAN+SOC single point with band energies, 3 runs (36 atoms, 24 k-points): from 57 s (bands at 53 k-points) to 2.3 min (bands at 103 k-points) on 16 vCPUs (Intel Xeon), summing to 4.8 min.", "r²SCAN+SOC single point with band energies, 6 runs (36 atoms, 24 k-points): from 1.8 min (bands at 155 k-points) to 3.8 min (bands at 154 k-points) on 16 vCPUs (Intel Xeon), summing to 16 min.", "BoltzTraP2, band interpolation and Boltzmann transport, 3 runs (36 atoms, 22 bands): from 44 s (546 irreducible k-points) to 61 s (1,090 irreducible k-points) on 4 vCPUs (AMD EPYC), summing to 2.7 min.", "BoltzTraP2, band interpolation and search for valleys (36 atoms, 22 bands, 171 irreducible k-points): 2 s on 4 vCPUs (AMD EPYC).", "Together these used 5.8 vCPU-hours."]}}